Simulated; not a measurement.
{"formula": "Cs3PtO4", "space_group": "I4/mmm", "property": "electric field gradients and quadrupole couplings", "method": {"name": "r²SCAN", "program": "dft", "known_error": "In our tests on 74 crystals, none a known magnet or with a U, 83 quadrupole couplings lay typically 10% from the measured ones, but small ones can be far off, and in four salts with nearly degenerate d orbitals Fe's Mössbauer splittings were mostly 1.6 to 3 times too large."}, "notes": ["The gradients are for atoms at rest. Vzz is the tensor's principal value of largest size. A coupling is the size of eQVzz/h, for the isotope's tabulated quadrupole moment Q (Stone, IAEA, INDC(NDS)-0833, 2021). A site's number counts its element's sites in the structure's order.", "Spin–orbit coupling is left out, which can move the gradients at and beside Pt. In our tests it moved some heavy elements' by next to nothing, and Bi's in Bi₂Se₃ by over half.", "The gradients are those of the magnetic state, whose order, uneven filling of the orbitals or slight distortion can give a site a gradient or an asymmetry that the structure's symmetry forbids. Where it makes a site's atoms differ, the largest is given. An NQR line leaves out the hyperfine field of that order, which would split it.", "The remaining notes are on the crystal's structure and ground state.", "The magnetic orders were compared without spin–orbit coupling, which is strong on Pt, and can change which is lowest.", "r²SCAN can choose the wrong magnetic order, or give one to a crystal that really has none."], "caution": "The crystal's structure or ground state is in some doubt; see the notes after the results.", "structure": {"cell": {"a": 6.858, "c": 7.839}, "sites": [["Cs", "2a", 0, 0, 0], ["Cs", "4d", 0, 0.5, 0.25], ["Pt", "2b", 0, 0, 0.5], ["O", "8h", 0.3055, 0.3055, 0]], "relaxed_in": "r²SCAN", "starting_structure": "a calculated one from the Alexandria database"}, "values": {"sites": {"Cs1": {"Vzz_1e21_V_per_m2": 15.1, "asymmetry": 0.0, "isotope": "133Cs", "quadrupole_coupling_size_MHz": 1.25, "highest_NQR_line_MHz": 0.269}, "Cs2": {"Vzz_1e21_V_per_m2": -2.15, "asymmetry": 0.0, "isotope": "133Cs", "quadrupole_coupling_size_MHz": 0.179, "highest_NQR_line_MHz": 0.038}, "Pt": {"Vzz_1e21_V_per_m2": null}, "O": {"Vzz_1e21_V_per_m2": -8.78, "asymmetry": 0.06, "Vzz_axis": "at right angles to c", "isotope": "17O", "quadrupole_coupling_size_MHz": 5.43, "highest_NQR_line_MHz": 1.63}}}, "ground_state": {"method": "r²SCAN", "program": "dft", "energy_above_hull_meV_per_atom": 0, "magnetic_order": "antiferromagnetic"}, "notes_on_the_results": {"notes": ["In 10²¹ V/m², Vzz comes out as +44.1 (asymmetry 0.00) at Pt. That isn't given as a value, since it's what is left of large parts that cancel, on which our codes have disagreed.", "Among the atoms of O, Vzz lies along 2 different directions.", "By Löwdin's projections, O's p orbital along the axis of Vzz holds 1.72 electrons, and the two across it 1.54 each on average. These counts move charge from anions to cations, so they compare only between sites with like neighbours, and to about 0.03 electron. In our tests an imbalance of under 0.2 electron followed the gradient poorly.", "The remaining notes are on the crystal's structure and ground state.", "Without a U, the gap in r²SCAN of a compound with moments on an open d shell can be several times too narrow."]}, "run_times": {"this_property": ["r²SCAN single point with electric field gradients (16 atoms, 96 k-points, spin-polarised): 42 s on 4 vCPUs (Intel Xeon).", "r²SCAN single point (16 atoms, 96 k-points, spin-polarised): 55 s on 4 vCPUs (Intel Xeon).", "Together these used 6.5 vCPU-minutes."]}}